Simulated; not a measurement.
{"formula": "Rb3LiCr2Br9", "space_group": "P-3m1", "property": "magnetic ground state among collinear orders", "method": {"name": "r²SCAN+U+rVV10 (U = 1 eV on Cr)", "program": "dft", "known_error": "On oxides and halides with a U in our tests, it told rightly whether a magnet has a net moment or is an antiferromagnet in 158 of 184, missed measured ordered moments by 0.3 μB on average, and gave an order to 10 of 11 that really have none. Its competing phases and elements may have used any of our builds. Put on one zero, their energies agreed within 0.13 meV per atom in nine of ten, but about one magnetic run in fifty ended in another state."}, "notes": ["The moments are spins alone, and a site's is that within a sphere whose radius is about 0.4 of its atom's shortest bond.", "A label such as Br1 counts that element's sites, in the structure's order.", "In our tests on five chlorides and bromides, the gap in r²SCAN with a U was up to 1.5 eV too narrow."], "caution": "Some of these results are doubtful; see the notes after them.", "values": {"magnetic_order": "ferromagnetic", "kind_of_order_is_decided_in_this_method": false, "net_moment_μB_per_formula_unit": 7.0, "magnetisation_T": 0.19, "site_moments_μB": {"Cr": 3.27, "Br1": [-0.02, -0.05], "Br2": -0.02}, "list_of_orders": [{"order": "spins opposed in all of the Cr–Cr pairs at 5.23 Å, none at 5.28 Å and 2/3 at 7.34 Å", "energy_meV_per_magnetic_atom": -0.3}, {"order": "parallel spins", "energy_meV_per_magnetic_atom": 0}, {"order": "spins opposed in none of the Cr–Cr pairs at 5.23 Å, none at 5.28 Å and all at 7.34 Å", "energy_meV_per_magnetic_atom": 3.2}, {"order": "spins opposed in all of the Cr–Cr pairs at 5.23 Å, none at 5.28 Å and 1/3 at 7.34 Å", "energy_meV_per_magnetic_atom": 5.5}, {"order": "spins opposed in all of the Cr–Cr pairs at 5.23 Å, all at 5.28 Å and none at 7.34 Å", "energy_meV_per_magnetic_atom": 145}]}, "structure": {"cell": {"a": 7.382, "c": 9.062}, "sites": [["Rb", "1a", 0, 0, 0], ["Rb", "2d", "1/3", "2/3", 0.3411], ["Li", "1b", 0, 0, 0.5], ["Cr", "2d", "1/3", "2/3", 0.8297], ["Br", "3e", 0.5, 0, 0], ["Br", "6i", 0.1695, 0.8305, 0.674]], "relaxed_in": "r²SCAN+U+rVV10 (U = 1 eV on Cr)", "starting_structure": "a calculated one from the Alexandria database"}, "ground_state": {"method": "r²SCAN+U+rVV10", "program": "dft", "energy_above_hull_meV_per_atom": 35}, "notes_on_the_results": {"notes": ["By their coarse meshes of k-points, the list's energies can be several meV off.", "The magnetic order is undecided, since an order that lay near or below parallel spins in rougher runs has no final run on this structure. The values are for the lowest that has one. The pairs that Br bridges at over 140° are Cr–Br–Cr at 5.26 Å (180°).", "This is the lowest state found from 13 collinear starts. The list's distances and energies, per Cr, are from rougher runs with fewer k-points, on the structure to which parallel spins first relaxed. With the two compared states relaxed and with the full k-points, the best other state (spins opposed in none of the pairs at 5.23 Å, 1/4 at 5.28 Å and 1/3 at 7.34 Å) lies 2.2 meV per Cr higher. The list leaves out further states, from +9.0 up.", "Parallel spins gain 7.4 meV per Cr by a distortion that changes the crystal's symmetry, to which an opposed order led.", "A distortion to a lower symmetry strains the crystal by up to 0.5% and shifts atoms by up to 0.06 Å, which is averaged out in the structure that is given. Before that averaging, Cr has 6 Br at 2.49 to 2.65 Å.", "Another order, which lay 0.3 meV per Cr below parallel spins in the rougher runs, has no final run on this state's structure. So their lead may be smaller.", "The electrons with a U may settle in several states, and this is the lowest that a search found in this cell."]}}